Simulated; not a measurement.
{"title": "Condensation, on hydroxylated monoclinic HfO₂(-111), with 2.3 terminal OH and 2.3 bridging OH per nm²: first HfCl₄ binds at O–H and loses Cl as HCl; then H₂O replaces the grafted group's Cl with OH, releasing HCl (three times); and in this step the grafted group loses OH as H₂O to another O–H", "sort": "condensation", "process": "Steps of this sort occur in a film's cross-linking during atomic layer deposition. These molecules and this surface are one of many combinations that were calculated for comparison, and need not be a working process.", "equation": "O–H* + O–Hf(OH)₃* → (O)₂Hf(OH)₂* + H₂O", "notation": "A star marks what is bound to the surface. The atoms before a grafted atom count the surface's hydrogens that its ligands have taken, and it may be bonded to more.", "surface": "hydroxylated monoclinic HfO₂(-111), with 2.3 terminal OH and 2.3 bridging OH per nm², carrying the product of O–H* + HfCl₄ → O–HfCl₃* + HCl, and then of O–HfCl₃* + H₂O → O–HfCl₂(OH)* + HCl, and then of O–HfCl₂(OH)* + H₂O → O–HfCl(OH)₂* + HCl, and then of O–HfCl(OH)₂* + H₂O → O–Hf(OH)₃* + HCl. Its Hf atom is bonded to two O and one OH of the face's own", "molecules": ["HfCl₄, hafnium tetrachloride", "H₂O, water"], "series": [{"series": "on several surfaces: first HfCl₄ binds at X–H and loses Cl as HCl; then H₂O replaces the grafted group's Cl with OH, releasing HCl (three times); and in this step the grafted group loses OH as H₂O to another X–H", "what_changes": "the surface", "here": "hydroxylated monoclinic HfO₂(-111), with 2.3 terminal OH and 2.3 bridging OH per nm²"}, {"series": "on hydroxylated monoclinic HfO₂(-111), with 2.3 terminal OH and 2.3 bridging OH per nm²: first MCl₄ binds at O–H and loses Cl as HCl; then H₂O replaces the grafted group's Cl with OH, releasing HCl (three times); and in this step the grafted group loses OH as H₂O to another O–H", "what_changes": "the central atom M", "here": "Hf"}], "method": {"slab": "The slab was cut from the bulk crystal, with 3 trilayers, of which the lowest is held. Water was split on it, at places that were sought with the learned potential PET-MAD and ranked in r²SCAN+rVV10. Its back has the same ending, which is held too. The cell has r²SCAN+rVV10's own lattice constants. A terminal OH can lean over to bridge two Hf at almost no change of energy, so an adsorbate can move it. On the like face of ZrO₂ every OH is bridging. For this record DFT relaxed all but the 45 held atoms of the slab's 132 (Hf₃₇H₁₄O₈₁), in a periodic cell of 11.87 by 12.09 Å at 114° (1.31 nm²) that is 27.5 Å high.", "dft": "Plane-wave PAW DFT in our DFT code, with a cutoff of 540 eV (around which the plane waves fade out), the Γ point alone, Gaussian smearing of 0.01 eV and a dipole correction. Each gas is one molecule in a box, at the same cutoff. Structures were converged on r²SCAN+rVV10's own forces, to 0.03 eV/Å unless a doubt says otherwise, by our optimiser, in which a learned potential only chooses the next point. Each energy is then a single point with a search for lower electronic states, magnetic ones included. The values in HSE06-D3(BJ), rev-vdW-DF2, RPBE and ωB97M-V are such single points on r²SCAN+rVV10's structures, and not those methods' own minima or saddles. RPBE has no dispersion term, so can put a state that dispersion binds, as it does a large adsorbed molecule, far too high.", "search": "Paths were searched with the potential PET-MAD (PET-MAD-S 1.6, learned from r²SCAN without spin), with D3(BJ) added. From 12 choices of reacting atoms it relaxed 217 poses with the bonds half made, tried to climb from 32 of them to saddles, and drove the bonds from 20 other starts, and found 35 paths, repeats included. The choices were of these sorts: at an OH bonded to two Hf, with that group's own hydrogen; with the proton of an OH bonded to one Hf, the Hf keeping the bonds that it has; with the proton of an OH bonded to two Hf, the Hf keeping the bonds that it has. A second learned potential made 164 further searches for saddles. 5 of the lowest paths were then tried in DFT. The record gives one that runs downhill from the gas if there is one, and otherwise the lowest, preferring those without side reactions. Each saddle has a negative curvature in DFT, and was followed down on both sides. A lower path, or another reaction altogether, may exist.", "zero_point_terms": "They are harmonic, from the vibrations of 13 atoms at and around the reacting bonds, with all the others held. Each is for r²SCAN+rVV10's own states, and needn't suit a method whose value is between others.", "warnings": "The optimiser's points go through the program's interface for dynamics, which can warn of a trajectory's energy whenever the search jumps to an unrelated structure. A real change of electronic state at a given structure shows against its single point, and is then listed as a doubt."}, "known_errors": ["This sort of step hasn't been checked against measurements. Where 17 of our saddles' energies from the gas were set against experiments, mostly for small molecules on silicon and metals, r²SCAN+rVV10 was off by 0.38 eV on average (70% of their mean size), and too low in 16. On the same structures the error was 0.30 eV (55%) in rev-vdW-DF2, 0.28 eV (51%) in RPBE.", "In 97 random steps of this kind, searched with one potential, a second search with twice the tries found a path more than 0.1 eV lower, or one with no barrier, in 16, where barriers averaged 0.9 eV. Three slower ones hadn't ended, and neither search can find a mechanism that wasn't among its routes.", "On our structures, mostly of non-metals, VASP's single points repeated 133 of r²SCAN+rVV10's barriers to 0.008 eV on average (1% of their mean size), and 159 reaction energies to 0.012 eV (1%). A finer k-mesh moved such values by under 0.01 eV on average (under 1%), and by 0.17 eV at most.", "Energies are electronic ones, extrapolated to no smearing, with no zero-point, thermal or entropy terms and no spin–orbit coupling. They hold for this slab and coverage, and the slab's size wasn't varied for this case."], "reacting_bonds": {"site_and_mechanism": "at an OH bonded to two Hf, with that group's own hydrogen", "bonds_to_form": ["H124–O131"], "bonds_to_break": ["O121–H124"], "bonds_free_to_break_or_stay": ["Hf102–O131", "Hf126–O131"]}, "outcome": "One saddle was found on the path. The path's largest rise is from the surface before the step to the products apart.", "values": [{"quantity": "barrier", "definition": "The energy of the saddle less that of the surface before the step. The path itself starts 0.35 eV above the latter, and no barrier between those two was calculated.", "eV": {"r²SCAN+rVV10": 0.92, "HSE06-D3(BJ)": 0.95, "rev-vdW-DF2": 0.83, "RPBE": 0.8, "ωB97M-V": 1.1}, "agreement": "The slab's 4 methods with dispersion span 0.27 eV, or 29% of r²SCAN+rVV10's value.", "zero_point_term_to_add_eV": {"r²SCAN+rVV10": -0.09}}, {"quantity": "reverse barrier", "definition": "The energy of the saddle less that of the path's end.", "eV": {"r²SCAN+rVV10": 0.12, "HSE06-D3(BJ)": 0.16, "rev-vdW-DF2": 0.17, "RPBE": 0.32, "ωB97M-V": 0.21}, "agreement": "The slab's 4 methods with dispersion span 0.09 eV, or 75% of r²SCAN+rVV10's value.", "zero_point_term_to_add_eV": {"r²SCAN+rVV10": -0.1}}, {"quantity": "largest rise", "definition": "Each method's own largest rise from one state to a later one, between the reactants and the products, among the states that it calculated. In r²SCAN+rVV10 it's from the surface before the step to the products apart.", "eV": {"r²SCAN+rVV10": 2.06, "HSE06-D3(BJ)": 1.93, "rev-vdW-DF2": 1.72, "RPBE": 0.94, "ωB97M-V": 2.12}, "agreement": "The slab's 4 methods with dispersion span 0.40 eV, or 19% of r²SCAN+rVV10's value.", "zero_point_term_to_add_eV": {"r²SCAN+rVV10": -0.11}}, {"quantity": "reaction energy", "definition": "The energy of the products apart less that of the surface before the step. It's negative where the step releases energy. The surface after was relaxed from this path's end, and may not be in its lowest form.", "eV": {"r²SCAN+rVV10": 2.06, "HSE06-D3(BJ)": 1.93, "rev-vdW-DF2": 1.72, "RPBE": 0.94, "ωB97M-V": 2.12}, "agreement": "The slab's 4 methods with dispersion agree on the sign, and span 0.40 eV, or 19% of r²SCAN+rVV10's value. RPBE, without dispersion, has the same sign as r²SCAN+rVV10.", "zero_point_term_to_add_eV": {"r²SCAN+rVV10": -0.11}}, {"quantity": "reaction energy before anything leaves", "definition": "The energy of the path's end less that of the surface before the step.", "eV": {"r²SCAN+rVV10": 0.8, "HSE06-D3(BJ)": 0.78, "rev-vdW-DF2": 0.65, "RPBE": 0.47, "ωB97M-V": 0.89}, "agreement": "The slab's 4 methods with dispersion agree on the sign, and span 0.24 eV, or 30% of r²SCAN+rVV10's value. RPBE, without dispersion, has the same sign as r²SCAN+rVV10.", "zero_point_term_to_add_eV": {"r²SCAN+rVV10": 0.01}}, {"quantity": "desorption energy of what leaves", "definition": "The energy of the products apart less that of the path's end. It includes the surface's relaxation afterwards, and no barrier to it was searched for.", "eV": {"r²SCAN+rVV10": 1.26, "HSE06-D3(BJ)": 1.15, "rev-vdW-DF2": 1.07, "RPBE": 0.47, "ωB97M-V": 1.23}, "agreement": "The slab's 4 methods with dispersion agree on the sign, and span 0.19 eV, or 15% of r²SCAN+rVV10's value. RPBE, without dispersion, has the same sign as r²SCAN+rVV10.", "zero_point_term_to_add_eV": {"r²SCAN+rVV10": -0.12}}], "rate_constants": {"about": "log₁₀ of rates in s⁻¹ over one saddle at one site, by harmonic transition-state theory. Each takes its method's energies, and r²SCAN+rVV10's quantum vibrations of the atoms that the zero-point terms cover, with those under 50 cm⁻¹ raised to that. The spread is that of the methods with dispersion. It isn't the whole error, since tunnelling, other paths, anharmonic motion and the other atoms' entropy are left out. None is given where a barrier is too low for the theory, or from a molecule that the method binds by under 3kT. They haven't been checked against measurements, and aren't rates of growth or etching.", "tables": [{"of": "From the surface before the step over the saddle. The products lie above this saddle, so the whole step can be far slower.", "rates": [{"celsius": 100, "log10_per_second": {"r²SCAN+rVV10": 1.6, "HSE06-D3(BJ)": 1.2, "rev-vdW-DF2": 2.8, "RPBE": 3.2, "ωB97M-V": -0.9}, "spread_in_decades": 3.7}, {"celsius": 200, "log10_per_second": {"r²SCAN+rVV10": 3.9, "HSE06-D3(BJ)": 3.6, "rev-vdW-DF2": 4.9, "RPBE": 5.2, "ωB97M-V": 2.0}, "spread_in_decades": 2.9}, {"celsius": 300, "log10_per_second": {"r²SCAN+rVV10": 5.5, "HSE06-D3(BJ)": 5.2, "rev-vdW-DF2": 6.3, "RPBE": 6.5, "ωB97M-V": 3.9}, "spread_in_decades": 2.4}, {"celsius": 400, "log10_per_second": {"r²SCAN+rVV10": 6.6, "HSE06-D3(BJ)": 6.3, "rev-vdW-DF2": 7.2, "RPBE": 7.4, "ωB97M-V": 5.2}, "spread_in_decades": 2.0}]}, {"of": "Backwards from the path's end over the saddle. The molecule can desorb instead, so this doesn't rank gases by how readily they react.", "rates": [{"celsius": 100, "log10_per_second": {"r²SCAN+rVV10": null, "HSE06-D3(BJ)": 11.2, "rev-vdW-DF2": 11.1, "RPBE": 9.1, "ωB97M-V": 10.6}}, {"celsius": 200, "log10_per_second": {"r²SCAN+rVV10": null, "HSE06-D3(BJ)": 11.4, "rev-vdW-DF2": 11.3, "RPBE": 9.7, "ωB97M-V": 10.9}}, {"celsius": 300, "log10_per_second": {"r²SCAN+rVV10": null, "HSE06-D3(BJ)": 11.5, "rev-vdW-DF2": 11.4, "RPBE": 10.1, "ωB97M-V": 11.2}}, {"celsius": 400, "log10_per_second": {"r²SCAN+rVV10": null, "HSE06-D3(BJ)": 11.6, "rev-vdW-DF2": 11.5, "RPBE": 10.4, "ωB97M-V": 11.3}}]}]}, "notes": ["A separate search over sites and conformers found no product of this equation alone that lies more than 0.05 eV below this path's."], "states": {"about": "All of these are r²SCAN+rVV10's, unless a key names another method. An atom's number is its place in the cell, and a bonded neighbour is any atom within about 1.3 times the sum of the covalent radii, which at a saddle can be a mere contact. Energies count from the surface before the step, with any arriving gas far away. An imaginary wavenumber is from DFT's curvature along a direction that the optimiser's model gave, so its size is a lower limit. Stiff vibrations are the harmonic ones above 1300 cm⁻¹, of the atoms around the reacting bonds alone. A slab's gap and edges are those of the whole thin slab at its k-points, surface states and underside included, so they aren't the material's own. Where a molecule has no bound empty level, its LUMO is a state of its box. The dipole is the whole cell's, and is positive where its positive end is on top.", "in_order": [{"state": "the surface before the step", "is": "a minimum", "energy_eV": 0.0, "lengths_Å": {"H124–O131": 3.72, "O121–H124": 0.96, "Hf102–O131": 2.28, "Hf126–O131": 2.18}, "stiff_vibrations_per_cm": [3761, 3788, 3806, 3971], "bonded_neighbours_Å": {"Hf102": "O114 2.08, O81 2.09, O104 2.11, O110 2.13, O96 2.23, O131 2.28, O90 2.30", "O121": "H124 0.96, Hf126 2.07, Hf98 2.15", "H124": "O121 0.96", "Hf126": "O129 1.92, O116 2.04, O121 2.07, O127 2.09, O131 2.18, O96 2.29", "O131": "H132 0.96, Hf126 2.18, Hf102 2.28"}, "bader_charges_e": {"Hf102": 2.75, "O121": -1.31, "H124": 0.61, "Hf126": 2.72, "O131": -1.29}, "gap_eV": {"r²SCAN+rVV10": 4.87, "HSE06-D3(BJ)": 5.98}, "band_edges_from_the_vacuum_eV": {"r²SCAN+rVV10": {"highest_filled": -6.6, "lowest_empty": -1.74}, "HSE06-D3(BJ)": {"highest_filled": -7.35, "lowest_empty": -1.38}}, "dipole_e_Å": 0.31}, {"state": "the path's start", "is": "a minimum", "energy_eV": 0.35, "lengths_Å": {"H124–O131": 2.39, "O121–H124": 0.97, "Hf102–O131": 2.28, "Hf126–O131": 2.19}}, {"state": "the saddle", "is": "a saddle", "energy_eV": 0.92, "lengths_Å": {"H124–O131": 1.14, "O121–H124": 1.33, "Hf102–O131": 2.38, "Hf126–O131": 2.56}, "angles_deg": {"O121–H124–O131": 152, "Hf102–O131–H124": 102, "Hf126–O131–H124": 62}, "imaginary_wavenumber_per_cm": 494, "stiff_vibrations_per_cm": [1392, 1720, 3714, 3814, 3954], "bonded_neighbours_Å": {"Hf102": "O81 2.03, O114 2.10, O104 2.10, O110 2.13, O96 2.23, O90 2.27, O131 2.38", "O121": "Hf126 2.01, Hf98 2.06", "H124": "O131 1.14, Hf126 2.26", "Hf126": "O129 1.92, O116 1.95, O121 2.01, O127 2.06, O96 2.44, O131 2.56, H124 2.26", "O131": "H132 0.96, H124 1.14, Hf102 2.38, Hf126 2.56"}, "bader_charges_e": {"Hf102": 2.73, "O121": -1.3, "H124": 0.62, "Hf126": 2.65, "O131": -1.27}, "gap_eV": {"r²SCAN+rVV10": 4.88, "HSE06-D3(BJ)": 5.98}, "dipole_e_Å": 0.3}, {"state": "the path's end", "is": "a minimum", "energy_eV": 0.8, "lengths_Å": {"H124–O131": 0.99, "O121–H124": 1.75, "Hf102–O131": 2.35, "Hf126–O131": 3.43}, "stiff_vibrations_per_cm": [1640, 3162, 3702, 3706, 3969], "bonded_neighbours_Å": {"Hf102": "O81 2.03, O114 2.10, O104 2.13, O96 2.17, O110 2.17, O90 2.24, O131 2.35", "O121": "Hf126 1.93, Hf98 2.09", "H124": "O131 0.99", "Hf126": "O116 1.92, O129 1.92, O121 1.93, O127 2.03", "O131": "H132 0.97, H124 0.99, Hf102 2.35"}, "bader_charges_e": {"Hf102": 2.72, "O121": -1.3, "H124": 0.63, "Hf126": 2.63, "O131": -1.25}, "gap_eV": {"r²SCAN+rVV10": 4.79, "HSE06-D3(BJ)": 5.81}, "dipole_e_Å": 0.36, "other_bonds_since_the_reactants": "O96–Hf126 parted"}, {"state": "the surface after the step", "is": "a minimum", "stiff_vibrations_per_cm": [3683, 3953], "bonded_neighbours_Å": {"Hf102": "O81 1.97, O104 2.09, O114 2.10, O110 2.15, O96 2.15, O90 2.24", "O121": "Hf126 1.89, Hf98 2.04", "Hf126": "O121 1.89, O129 1.93, O116 1.93, O127 2.04"}, "bader_charges_e": {"Hf102": 2.69, "O121": -1.28, "Hf126": 2.62}, "gap_eV": {"r²SCAN+rVV10": 4.78, "HSE06-D3(BJ)": 5.79}, "band_edges_from_the_vacuum_eV": {"r²SCAN+rVV10": {"highest_filled": -6.58, "lowest_empty": -1.8}, "HSE06-D3(BJ)": {"highest_filled": -7.3, "lowest_empty": -1.51}}, "dipole_e_Å": 0.29, "other_bonds_since_the_reactants": "O96–Hf126 parted"}, {"state": "the leaving gas", "is": "a molecule of H₂O", "lengths_Å": {"H124–O131": 0.96}, "stiff_vibrations_per_cm": [1642, 3811, 3914], "bonded_neighbours_Å": {"H124": "O131 0.96", "O131": "H132 0.96, H124 0.96"}, "bader_charges_e": {"H124": 0.57, "O131": -1.13}, "homo_lumo_gap_eV": {"r²SCAN+rVV10": 7.22, "HSE06-D3(BJ)": 7.97}}]}, "structures": {"about": "Positions in Å of the reacting groups and the atoms that hold them, with the vacuum along +z. The slab is periodic in its plane, so two bonded atoms may be printed a cell apart. The minima and saddles are r²SCAN+rVV10's.", "the path's start": "O81 4.56 2.93 12.94; O90 2.42 3.70 14.11; O96 5.68 1.37 15.10; Hf98 7.67 1.98 14.67; Hf102 4.49 3.25 15.00; O104 6.53 3.79 14.89; O110 4.06 5.28 15.47; O114 3.20 1.65 15.39; O116 6.20 -0.87 16.17; O121 7.62 2.05 16.84; H124 7.34 2.94 17.11; Hf126 5.98 0.80 17.29; O127 4.02 0.07 17.21; O129 6.41 0.53 19.14; O131 4.96 2.73 17.16; H132 4.94 3.39 17.86", "the saddle": "O81 4.54 2.92 12.91; O90 2.42 3.70 14.09; O96 5.64 1.34 15.07; Hf98 7.66 1.98 14.75; Hf102 4.49 3.24 14.92; O104 6.51 3.79 14.79; O110 4.06 5.27 15.44; O114 3.19 1.70 15.48; O116 6.22 -0.98 16.14; O121 7.45 2.01 16.80; H124 6.39 2.79 16.98; Hf126 6.17 0.56 17.32; O127 4.14 0.16 17.27; O129 6.71 0.08 19.10; O131 5.27 2.95 17.15; H132 5.16 3.66 17.79", "the path's end": "O81 4.54 2.97 12.87; O90 2.42 3.67 14.09; O96 5.58 1.37 14.85; Hf98 7.60 1.95 14.79; Hf102 4.46 3.22 14.88; O104 6.51 3.78 14.85; O110 4.05 5.28 15.41; O114 3.19 1.69 15.55; O116 6.19 -1.07 16.09; O121 7.30 1.74 16.84; H124 6.03 2.92 17.10; Hf126 6.38 0.19 17.53; O127 4.37 0.30 17.36; O129 7.09 -0.45 19.20; O131 5.14 3.36 17.12; H132 5.34 4.31 17.15"}, "run_times": ["search for the lowest product with the learned potential PET-MAD and D3(BJ), 5 runs (131 to 134 atoms): 386 to 595 s each on 16 vCPUs (AMD EPYC, Intel Xeon).", "first guesses at the step's saddles with the learned potential PET-MAD and D3(BJ), 5 runs (131 to 134 atoms): 417 to 1,042 s each on 16 vCPUs (AMD EPYC, Intel Xeon).", "relaxations with a learned potential, and not DFT, 5 runs (129 to 132 atoms): 20 to 44 s each on one shared H100.", "checks of the proposed structures with the learned potential PET-MAD and D3(BJ), 6 runs (131 to 134 atoms): 30 to 144 s each on 8 vCPUs (AMD EPYC).", "r²SCAN+rVV10 relaxation in our DFT code, with the learned potential PET-MAD choosing the steps, 26 runs (126 to 132 atoms): 44 to 362 s each on 16 vCPUs (AMD EPYC, AMD EPYC 9755, Intel Xeon).", "r²SCAN+rVV10 single point in our DFT code, with a search for lower electronic states, 30 runs (126 to 132 atoms): 90 to 828 s each on 16 vCPUs (AMD EPYC, Intel Xeon, Intel Xeon 6975P-C).", "r²SCAN+rVV10 relaxation of a molecule in our DFT code, with the learned potential PET-MAD choosing the steps, 3 runs (3 to 5 atoms): 12 to 31 s each on 8 vCPUs (AMD EPYC, Intel Xeon).", "r²SCAN+rVV10 single point of a molecule in our DFT code, with a search for lower electronic states, 3 runs (3 to 5 atoms): 15 to 39 s each on 8 vCPUs (AMD EPYC, Intel Xeon).", "search for the step's paths with the learned potential PET-MAD and D3(BJ) (132 atoms): 5,967 s on 16 vCPUs (AMD EPYC).", "searches for saddles and their ends with a learned potential, and not DFT, 3 runs (132 atoms): 18 to 158 s each on one shared H100.", "turning groups about their bonds, with no energies: 3 s on 4 vCPUs (Intel Xeon).", "r²SCAN+rVV10 search for saddles and their ends in our DFT code, with the learned potential PET-MAD choosing the steps (132 atoms): 1,002 s on 16 vCPUs (AMD EPYC).", "rev-vdW-DF2 single point of a molecule in our DFT code, with a search for lower electronic states (3 atoms): 29 s on 8 vCPUs (Intel Xeon).", "RPBE single point of a molecule in our DFT code, with a search for lower electronic states (3 atoms): 22 s on 8 vCPUs (Intel Xeon).", "HSE06-D3(BJ) single point of a molecule in our DFT code, with a search for lower electronic states (3 atoms): 27 s on 8 vCPUs (Intel Xeon).", "ωB97M-V single point of a molecule in our DFT code, with a search for lower electronic states (3 atoms): 69 s on 8 vCPUs (Intel Xeon).", "rev-vdW-DF2 single point in our DFT code, with a search for lower electronic states (132 atoms): 74 s on 16 vCPUs (AMD EPYC).", "RPBE single point in our DFT code, with a search for lower electronic states (132 atoms): 44 s on 16 vCPUs (AMD EPYC).", "HSE06-D3(BJ) single point in our DFT code, with a search for lower electronic states (132 atoms): 822 s on 16 vCPUs (Intel Xeon).", "ωB97M-V single point in our DFT code, with a search for lower electronic states (132 atoms): 3,806 s on 16 vCPUs (Intel Xeon).", "rev-vdW-DF2 single points on 3 structures in our DFT code, with a search for lower electronic states (132 atoms): 457 s on 16 vCPUs (Intel Xeon).", "RPBE single points on 3 structures in our DFT code, with a search for lower electronic states (132 atoms): 188 s on 16 vCPUs (Intel Xeon).", "HSE06-D3(BJ) single points on 3 structures in our DFT code, with a search for lower electronic states (132 atoms): 1,463 s on 16 vCPUs (AMD EPYC).", "ωB97M-V single points on 3 structures in our DFT code, with a search for lower electronic states (132 atoms): 6,255 s on 16 vCPUs (AMD EPYC).", "r²SCAN+rVV10 force constants by finite differences in our DFT code, 4 runs (129 to 132 atoms): 663 to 1,934 s each on 16 vCPUs (AMD EPYC, Intel Xeon).", "r²SCAN+rVV10 force constants by finite differences in our DFT code (3 atoms): 125 s on 8 vCPUs (Intel Xeon)."]}